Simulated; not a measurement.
{"material": "Cu₃Au(111) on TiSi-ended Ti₅Si₃(10−11) (Mn₅Si₃ structure)", "family": "metal films on ceramics with which they would react", "design": {"metal": "Cu3Au(111)", "substrate": "Ti5Si3(10-11):TiSi"}, "interface": "Cu₃Au(111) on TiSi-ended Ti₅Si₃(10−11) (Mn₅Si₃ structure)", "metal_structure": "L1₂", "model": "A clean film on a clean face, at 0 K. It is strained to a common cell with at least six of its atoms to a layer, and never to a smaller one or a multiple of that, even where the two lattices match, so it usually meets the face at many different sites. The work of adhesion is the work to part them, or twice the metal's surface energy if that is less. The contact angle follows from it by the Young–Dupré equation.", "method": "r²SCAN+rVV10 with PAW at 450 eV, in the DFT code. The learned potential PET-MAD searched for the face's reconstruction and the film's placing, and DFT relaxed the lowest that it found, with the ceramic's lower half held and the film's outer layers rigid. There is no dipole correction. Each material's crystal and surface energy, and an insulator's band edges, were calculated once beforehand, and aren't among this design's timed runs.", "check_against_measurements": {"summary": "This method failed its check. On 45 pairs that would react, changes in the work of adhesion were 1.3 J/m² from those of liquid drops, mostly read at second hand, where 0.45 was allowed and predicting none gives 0.94. Under half of the large changes had the right sign. The drops' works were divided by 0.78, for temperature. A real drop lies on the products of its reaction, while this film lies on the unreacted crystal. The angle was not scored, and the height and any barrier are unchecked.", "properties": {}}, "warnings": ["This face's ending names its highest atoms, or an ionic crystal's highest cation, which needn't make up its whole outer plane.", "To fit the cell, the film is strained by over 7% in one direction, far more than a thick film would hold. The work to part is that strained film's, while the metal's surface energy, which sets the contact angle and caps the work of adhesion, is the unstrained one.", "The film is perfectly ordered, and none of its elements is let gather at a face. Its contact angle is only formal."], "caution": "Some of these results are doubtful; see the notes after them.", "work_of_adhesion_J_per_m2": 3.26, "work_to_part_J_per_m2": 3.37, "work_to_part_before_sides_relax_J_per_m2": 4.7, "work_to_part_by_PET_MAD_J_per_m2": 2.91, "given_back_as_sides_relax_J_per_m2": {"film": 1.12, "ceramic": 0.21}, "contact_angle_degrees": 0, "metal_surface_energy_J_per_m2": 1.63, "ceramic_surface_energy_mean_of_both_faces_J_per_m2": 2.6, "first_layer_above_highest_ceramic_atom_angstrom": 1.04, "first_layer_to_nearest_ceramic_atom": {"Au–Ti": {"least_angstrom": 2.69, "mean_angstrom": 2.77, "film_atoms": 5, "film_atoms_near_the_least": 5, "near_means_within_angstrom": 0.35}, "Au–Si": {"least_angstrom": 2.42, "mean_angstrom": 3.04, "film_atoms": 5, "film_atoms_near_the_least": 2, "near_means_within_angstrom": 0.35}, "Cu–Ti": {"least_angstrom": 2.54, "mean_angstrom": 2.68, "film_atoms": 15, "film_atoms_near_the_least": 14, "near_means_within_angstrom": 0.35}, "Cu–Si": {"least_angstrom": 2.29, "mean_angstrom": 2.62, "film_atoms": 15, "film_atoms_near_the_least": 12, "near_means_within_angstrom": 0.35}}, "in_the_top_angstrom_of_a_cell_of_the_bare_face": "3 Ti and 3 Si", "area_angstrom2": 122.1, "film_principal_strains": [0.0773, -0.0525], "angle_as_laid_between_film_shortest_in_plane_bond_and_face_shortest_repeat_degrees": 17.5, "k_mesh": [3, 2, 1], "crystals": ["Ti₅Si₃ is indexed in P63/mcm, with a = 7.432 Å, c = 5.100 Å, as DFT relaxed it. It started from the Crystallography Open Database's entry 1541130, which PET-MAD relaxed first.", "Cu₃Au is indexed in Pm-3m, with a = 3.716 Å, as DFT relaxed it. It started from the Crystallography Open Database's entry 9013496, which PET-MAD relaxed first."], "structure_relaxed_by_PET_MAD": {"cell_angstrom": [[-5.95, 6.771, 0.0], [-12.077, -6.771, 0.0], [0.0, 0.0, 30.214]], "elements": ["Ti", "Ti", "Ti", "Ti", "Si", "Si", "Ti", "Ti", "Ti", "Ti", "Si", "Si", "Ti", "Ti", "Si", "Si", "Ti", "Ti", "Ti", "Ti", "Si", "Si", "Ti", "Ti", "Ti", "Ti", "Si", "Si", "Ti", "Ti", "Si", "Si", "Ti", "Ti", "Ti", "Ti", "Si", "Si", "Ti", "Ti", "Ti", "Ti", "Si", "Si", "Ti", "Ti", "Si", "Si", "Ti", "Ti", "Ti", "Ti", "Si", "Si", "Ti", "Ti", "Ti", "Ti", "Si", "Si", "Ti", "Ti", "Si", "Si", "Ti", "Ti", "Ti", "Ti", "Si", "Si", "Ti", "Ti", "Ti", "Ti", "Si", "Si", "Ti", "Ti", "Si", "Si", "Ti", "Ti", "Ti", "Ti", "Si", "Si", "Ti", "Ti", "Ti", "Ti", "Si", "Si", "Ti", "Ti", "Si", "Si", "Cu", "Cu", "Cu", "Cu", "Cu", "Cu", "Cu", "Cu", "Cu", "Cu", "Cu", "Cu", "Cu", "Cu", "Cu", "Au", "Au", "Au", "Au", "Au", "Cu", "Cu", "Cu", "Cu", "Cu", "Cu", "Cu", "Cu", "Cu", "Cu", "Cu", "Cu", "Cu", "Cu", "Cu", "Au", "Au", "Au", "Au", "Au", "Cu", "Cu", "Cu", "Cu", "Cu", "Cu", "Cu", "Cu", "Cu", "Cu", "Cu", "Cu", "Cu", "Cu", "Cu", "Au", "Au", "Au", "Au", "Au", "Cu", "Cu", "Cu", "Cu", "Cu", "Cu", "Cu", "Cu", "Cu", "Cu", "Cu", "Cu", "Cu", "Cu", "Cu", "Au", "Au", "Au", "Au", "Au"], "positions_angstrom": [[-3.651, 2.605, 5.5], [-12.665, 2.605, 5.5], [-10.896, -4.0, 5.7], [-7.832, 2.77, 5.7], [-3.85, 0.12, 5.846], [-12.864, 0.12, 5.846], [-1.268, 0.476, 5.846], [-10.282, 0.476, 5.846], [-5.739, 4.661, 6.399], [-8.802, -2.11, 6.399], [-7.718, 0.254, 6.165], [-16.731, 0.254, 6.165], [-14.76, -1.541, 6.44], [-5.746, -1.541, 6.44], [-13.372, -3.731, 6.533], [-10.308, 3.04, 6.533], [-5.732, 1.572, 7.215], [-14.746, 1.572, 7.215], [-11.75, -1.807, 7.283], [-8.686, 4.964, 7.283], [-4.104, 3.46, 7.873], [-7.168, -3.311, 7.873], [-2.686, 1.252, 7.895], [-11.7, 1.252, 7.895], [-11.771, -4.865, 8.243], [-8.707, 1.906, 8.243], [-9.792, -0.498, 8.226], [-6.728, 6.273, 8.226], [-16.212, -0.82, 8.548], [-7.198, -0.82, 8.548], [-13.636, -0.396, 8.6], [-4.622, -0.396, 8.6], [-6.443, 3.924, 9.23], [-9.506, -2.847, 9.23], [-13.966, -2.857, 9.218], [-10.902, 3.914, 9.218], [-6.73, 1.439, 9.786], [-9.794, -5.332, 9.786], [-4.148, 1.856, 9.914], [-13.162, 1.856, 9.914], [-11.693, -0.834, 10.229], [-2.68, -0.834, 10.229], [-1.565, 1.589, 10.231], [-10.578, 1.589, 10.231], [-17.672, -0.161, 10.554], [-8.658, -0.161, 10.554], [-4.212, 4.385, 10.652], [-7.276, -2.386, 10.652], [-11.703, -3.864, 11.243], [-8.65, 2.91, 11.256], [-14.643, -0.521, 11.215], [-5.632, -0.515, 11.202], [-10.054, -1.991, 11.839], [-6.991, 4.78, 11.839], [-5.598, 2.546, 11.928], [-8.661, -4.236, 11.913], [-14.681, -3.545, 12.283], [-11.603, 3.213, 12.274], [-3.684, 0.775, 12.225], [-12.698, 0.773, 12.237], [-1.103, 0.544, 12.558], [-10.114, 0.551, 12.553], [-7.533, 0.924, 12.625], [-10.592, -5.86, 12.641], [-12.433, -1.543, 13.292], [-3.436, -1.566, 13.246], [-4.772, 5.222, 13.284], [-7.792, -1.564, 13.23], [-12.729, -3.998, 13.861], [-9.692, 2.753, 13.938], [-7.123, 3.167, 13.925], [-10.153, -3.635, 13.905], [-5.592, 0.504, 14.169], [-14.577, 0.478, 14.204], [-4.538, 2.902, 14.367], [-7.545, -3.886, 14.31], [-2.61, 1.192, 14.574], [-11.642, 1.065, 14.599], [-10.096, -1.157, 14.437], [-7.131, 5.661, 14.516], [-14.629, -2.625, 15.341], [-5.619, -2.646, 15.413], [-8.488, 0.733, 15.216], [-11.645, -5.983, 15.245], [-13.067, -0.642, 16.032], [-3.994, -0.653, 15.677], [-11.582, -2.842, 15.94], [-8.559, 3.952, 16.072], [-5.555, 4.56, 16.228], [-8.553, -2.256, 16.2], [-6.529, 2.119, 16.215], [-9.647, -4.665, 16.223], [-4.02, 1.752, 16.875], [-13.015, 1.973, 16.802], [-13.492, -4.544, 16.686], [-10.322, 2.08, 16.529], [-12.256, 6.473, 16.581], [-13.385, 11.523, 18.408], [-17.486, 2.429, 18.066], [-13.95, -0.046, 18.43], [-16.602, 6.354, 16.547], [-12.678, 4.507, 18.134], [-14.218, 9.038, 17.946], [-7.843, 7.802, 18.662], [-21.412, 6.412, 16.487], [-16.338, 4.63, 18.333], [-16.49, 10.14, 18.431], [-11.846, 9.555, 18.423], [-7.715, 6.521, 16.623], [-19.067, 4.447, 17.934], [-14.999, 2.425, 18.443], [-14.452, 6.431, 18.139], [-9.93, 5.816, 18.08], [-9.571, 10.983, 18.099], [-17.566, -0.157, 18.052], [-17.276, 7.614, 18.577], [-12.019, 7.102, 19.126], [-7.22, 6.241, 20.468], [-20.319, 4.985, 20.326], [-15.501, 3.507, 20.525], [-10.566, 2.164, 20.589], [-13.64, 5.524, 20.453], [-8.947, 4.224, 20.306], [-10.153, 9.743, 20.348], [-17.403, 1.542, 20.387], [-18.53, 6.894, 20.564], [-11.29, 4.938, 20.359], [-12.534, 10.503, 20.544], [-7.769, 9.219, 20.544], [-14.998, 0.941, 20.455], [-16.041, 6.282, 20.453], [-14.0, 8.275, 20.403], [-9.689, 7.162, 20.433], [-4.71, 5.635, 20.456], [-17.92, 4.223, 20.332], [-13.035, 2.85, 20.202], [-12.766, 4.392, 22.568], [-13.92, 9.808, 22.568], [-9.125, 8.454, 22.568], [-16.407, 0.329, 22.568], [-17.561, 5.746, 22.568], [-10.945, 6.423, 22.568], [-6.15, 5.069, 22.568], [-19.382, 3.715, 22.568], [-14.586, 2.36, 22.568], [-15.741, 7.777, 22.568], [-13.343, 7.1, 22.568], [-8.548, 5.746, 22.568], [-9.702, 11.163, 22.568], [-16.984, 3.038, 22.568], [-12.188, 1.683, 22.568], [-10.368, 3.715, 22.568], [-11.522, 9.131, 22.568], [-6.727, 7.777, 22.568], [-19.959, 6.423, 22.568], [-15.163, 5.069, 22.568], [-9.954, 5.294, 24.714], [-11.108, 10.711, 24.714], [-18.39, 2.586, 24.714], [-13.594, 1.232, 24.714], [-14.749, 6.649, 24.714], [-11.774, 3.263, 24.714], [-12.928, 8.68, 24.714], [-8.133, 7.326, 24.714], [-21.365, 5.972, 24.714], [-16.569, 4.617, 24.714], [-15.326, 9.357, 24.714], [-10.531, 8.003, 24.714], [-5.735, 6.649, 24.714], [-18.967, 5.294, 24.714], [-14.172, 3.94, 24.714], [-12.351, 5.972, 24.714], [-7.556, 4.617, 24.714], [-8.71, 10.034, 24.714], [-15.992, 1.909, 24.714], [-17.147, 7.326, 24.714]]}, "structure_relaxed_by_DFT": {"cell_angstrom": [[-5.95, 6.771, 0.0], [-12.077, -6.771, 0.0], [0.0, 0.0, 30.214]], "elements": ["Ti", "Ti", "Ti", "Ti", "Si", "Si", "Ti", "Ti", "Ti", "Ti", "Si", "Si", "Ti", "Ti", "Si", "Si", "Ti", "Ti", "Ti", "Ti", "Si", "Si", "Ti", "Ti", "Ti", "Ti", "Si", "Si", "Ti", "Ti", "Si", "Si", "Ti", "Ti", "Ti", "Ti", "Si", "Si", "Ti", "Ti", "Ti", "Ti", "Si", "Si", "Ti", "Ti", "Si", "Si", "Ti", "Ti", "Ti", "Ti", "Si", "Si", "Ti", "Ti", "Ti", "Ti", "Si", "Si", "Ti", "Ti", "Si", "Si", "Ti", "Ti", "Ti", "Ti", "Si", "Si", "Ti", "Ti", "Ti", "Ti", "Si", "Si", "Ti", "Ti", "Si", "Si", "Ti", "Ti", "Ti", "Ti", "Si", "Si", "Ti", "Ti", "Ti", "Ti", "Si", "Si", "Ti", "Ti", "Si", "Si", "Cu", "Cu", "Cu", "Cu", "Cu", "Cu", "Cu", "Cu", "Cu", "Cu", "Cu", "Cu", "Cu", "Cu", "Cu", "Au", "Au", "Au", "Au", "Au", "Cu", "Cu", "Cu", "Cu", "Cu", "Cu", "Cu", "Cu", "Cu", "Cu", "Cu", "Cu", "Cu", "Cu", "Cu", "Au", "Au", "Au", "Au", "Au", "Cu", "Cu", "Cu", "Cu", "Cu", "Cu", "Cu", "Cu", "Cu", "Cu", "Cu", "Cu", "Cu", "Cu", "Cu", "Au", "Au", "Au", "Au", "Au", "Cu", "Cu", "Cu", "Cu", "Cu", "Cu", "Cu", "Cu", "Cu", "Cu", "Cu", "Cu", "Cu", "Cu", "Cu", "Au", "Au", "Au", "Au", "Au"], "positions_angstrom": [[-3.651, 2.605, 5.5], [-12.665, 2.605, 5.5], [-10.896, -4.0, 5.7], [-7.832, 2.77, 5.7], [-3.85, 0.12, 5.846], [-12.864, 0.12, 5.846], [-1.268, 0.476, 5.846], [-10.282, 0.476, 5.846], [-5.739, 4.661, 6.399], [-8.802, -2.11, 6.399], [-7.718, 0.254, 6.165], [-16.731, 0.254, 6.165], [-14.76, -1.541, 6.44], [-5.746, -1.541, 6.44], [-13.372, -3.731, 6.533], [-10.308, 3.04, 6.533], [-5.732, 1.572, 7.215], [-14.746, 1.572, 7.215], [-11.75, -1.807, 7.283], [-8.686, 4.964, 7.283], [-4.104, 3.46, 7.873], [-7.168, -3.311, 7.873], [-2.686, 1.252, 7.895], [-11.7, 1.252, 7.895], [-11.771, -4.865, 8.243], [-8.707, 1.906, 8.243], [-9.792, -0.498, 8.226], [-6.728, 6.273, 8.226], [-16.212, -0.82, 8.548], [-7.198, -0.82, 8.548], [-13.636, -0.396, 8.6], [-4.622, -0.396, 8.6], [-6.443, 3.924, 9.23], [-9.506, -2.847, 9.23], [-13.966, -2.857, 9.218], [-10.902, 3.914, 9.218], [-6.73, 1.439, 9.786], [-9.794, -5.332, 9.786], [-4.148, 1.856, 9.914], [-13.162, 1.856, 9.914], [-11.693, -0.834, 10.229], [-2.68, -0.834, 10.229], [-1.565, 1.589, 10.231], [-10.578, 1.589, 10.231], [-17.672, -0.161, 10.554], [-8.658, -0.161, 10.554], [-4.212, 4.385, 10.652], [-7.276, -2.386, 10.652], [-11.69, -3.871, 11.243], [-8.636, 2.907, 11.242], [-14.64, -0.522, 11.2], [-5.631, -0.517, 11.185], [-10.062, -1.985, 11.856], [-7.002, 4.781, 11.853], [-5.584, 2.548, 11.924], [-8.653, -4.234, 11.91], [-14.677, -3.552, 12.269], [-11.6, 3.206, 12.266], [-3.673, 0.76, 12.211], [-12.688, 0.763, 12.229], [-1.09, 0.547, 12.552], [-10.1, 0.558, 12.553], [-7.51, 0.914, 12.605], [-10.571, -5.871, 12.632], [-12.435, -1.54, 13.3], [-3.414, -1.567, 13.24], [-4.76, 5.205, 13.236], [-7.78, -1.574, 13.196], [-12.728, -4.0, 13.866], [-9.697, 2.751, 13.954], [-7.119, 3.148, 13.909], [-10.145, -3.648, 13.891], [-5.572, 0.48, 14.141], [-14.548, 0.456, 14.184], [-4.537, 2.895, 14.375], [-7.544, -3.894, 14.31], [-2.603, 1.17, 14.557], [-11.638, 1.046, 14.595], [-10.08, -1.164, 14.42], [-7.114, 5.648, 14.494], [-14.606, -2.625, 15.321], [-5.613, -2.634, 15.38], [-8.449, 0.733, 15.185], [-11.608, -5.985, 15.215], [-13.062, -0.654, 16.041], [-3.985, -0.667, 15.666], [-11.554, -2.845, 15.917], [-8.521, 3.951, 16.045], [-5.513, 4.555, 16.193], [-8.503, -2.254, 16.176], [-6.483, 2.12, 16.182], [-9.615, -4.662, 16.198], [-3.964, 1.765, 16.856], [-12.984, 2.001, 16.813], [-13.452, -4.566, 16.646], [-10.288, 2.088, 16.477], [-12.238, 6.507, 16.588], [-13.376, 11.468, 18.355], [-17.49, 2.4, 18.042], [-13.869, -0.07, 18.405], [-16.565, 6.346, 16.523], [-12.593, 4.528, 18.085], [-14.19, 8.98, 17.869], [-7.842, 7.794, 18.609], [-21.388, 6.448, 16.524], [-16.32, 4.593, 18.276], [-16.419, 10.132, 18.393], [-11.824, 9.527, 18.385], [-7.678, 6.506, 16.601], [-19.086, 4.386, 17.893], [-15.028, 2.356, 18.406], [-14.44, 6.387, 18.15], [-9.872, 5.799, 18.07], [-9.587, 11.004, 18.089], [-17.58, -0.177, 18.052], [-17.2, 7.607, 18.534], [-12.001, 7.058, 19.084], [-7.199, 6.229, 20.401], [-20.29, 4.955, 20.297], [-15.468, 3.503, 20.456], [-10.552, 2.164, 20.536], [-13.612, 5.5, 20.42], [-8.914, 4.22, 20.296], [-10.122, 9.752, 20.317], [-17.36, 1.53, 20.348], [-18.492, 6.895, 20.511], [-11.263, 4.904, 20.311], [-12.504, 10.502, 20.483], [-7.737, 9.194, 20.482], [-14.964, 0.92, 20.407], [-16.017, 6.27, 20.398], [-13.965, 8.285, 20.336], [-9.682, 7.177, 20.377], [-4.68, 5.629, 20.412], [-17.896, 4.199, 20.272], [-13.026, 2.82, 20.075], [-12.771, 4.387, 22.489], [-13.926, 9.803, 22.489], [-9.13, 8.449, 22.489], [-16.412, 0.324, 22.489], [-17.567, 5.741, 22.489], [-10.951, 6.418, 22.489], [-6.155, 5.064, 22.489], [-19.387, 3.71, 22.489], [-14.592, 2.355, 22.489], [-15.746, 7.772, 22.489], [-13.348, 7.095, 22.489], [-8.553, 5.741, 22.489], [-9.708, 11.158, 22.489], [-16.99, 3.032, 22.489], [-12.194, 1.678, 22.489], [-10.374, 3.71, 22.489], [-11.528, 9.126, 22.489], [-6.733, 7.772, 22.489], [-19.964, 6.418, 22.489], [-15.169, 5.064, 22.489], [-9.959, 5.289, 24.634], [-11.114, 10.706, 24.634], [-18.396, 2.581, 24.634], [-13.6, 1.227, 24.634], [-14.754, 6.644, 24.634], [-11.78, 3.258, 24.634], [-12.934, 8.675, 24.634], [-8.139, 7.321, 24.634], [-21.37, 5.966, 24.634], [-16.575, 4.612, 24.634], [-15.332, 9.352, 24.634], [-10.536, 7.998, 24.634], [-5.741, 6.644, 24.634], [-18.973, 5.289, 24.634], [-14.177, 3.935, 24.634], [-12.357, 5.966, 24.634], [-7.562, 4.612, 24.634], [-8.716, 10.029, 24.634], [-15.998, 1.904, 24.634], [-17.152, 7.321, 24.634]]}, "work_of_adhesion_is_capped": "The calculated work to part is larger than the metal's own work of cohesion, so the work of adhesion is the latter. The work to part is the interface's, and a margin of under about 0.1 J/m² doesn't settle which would break first.", "notes_on_the_results": {"warnings": ["The first layer's atoms have moved sideways against one another by 1.4 Å in rms, so that layer has turned or rearranged under the rest of the film, and the results are for that structure. In PET-MAD this placing takes 2.91 J/m² to part, against a median of 2.81 for all 16.", "The first layer has been pulled out of shape. For 3 of its 15 Cu, the nearest atom of the film's other layers is 3.84 to 4.10 Å away, against 2.60 Å as it was laid. Parting the film just behind that layer wasn't calculated.", "The ceramic's top, from which the height is taken, is at its highest Ti, and 0.29 Å above the bare face's. Of the atoms in its outer 1 Å, 4 of 6 Ti have risen by 0.19 to 0.29 Å, 2 of 6 Si have risen by 0.20 to 0.24 Å and 1 of 6 Si has sunk by 0.16 Å. The rest have kept their heights within 0.1 Å.", "Relaxed from where they part, the two sides would give 3.44 J/m². The work to part is less, since a side lies lower when it's relaxed as it was first made.", "In every placing that PET-MAD tried, some atom left its layer, so this interface is not abrupt.", "By PET-MAD's energies of known phases, these two would react, by 0.04 eV an atom. This is their contact before any new phase has grown."]}, "run_times": ["search of a film's placings with PET-MAD (176 atoms): 462 s on 16 vCPUs (AMD EPYC).", "r²SCAN+rVV10 relaxation of a slab, 8 runs (80 to 176 atoms): 140 to 3,929 s each on 16 vCPUs (AMD EPYC, Intel Xeon)."]}